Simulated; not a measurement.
{"formula": "ScZn12", "space_group": "I4/mmm", "property": "surface energy and work function", "of": {"face": "(1 1 0)", "termination": "half a plane of Zn, with 2 Zn at 0.91 Å and 2 Zn at 1.75 Å beneath it as cut"}, "method": {"name": "r²SCAN on a slab", "program": "dft", "known_error": "In our r²SCAN tests, work functions were 0.2 eV too low on average and up to 0.7 (37 faces of 16 crystals), and five elements' mean surface energies within 21% of measurement; compounds' are untested."}, "notes": ["The surface stress is rough: in our test on one face of a metal, it went from 0.8 to 1.9 N/m with the mesh and the thickness.", "The cut leaves half of one plane on each side, and a face that ends in a whole plane can have very different values.", "The cut breaks 57.7 Zn–Zn (2.53 to 3.13 Å) and 6.4 Sc–Zn (3.31 Å) bonds per nm², for the two new faces together.", "The slab is bare and stoichiometric. A learned potential (PET-OMat) chose its cut and starting positions, from which r²SCAN relaxed it. A reconstruction may have been missed, and no other thickness was tried."], "values": {"surface_energy_J_per_m2": 1.27, "work_function_eV": 4.46, "tensile_surface_stress_averaged_over_directions_N_per_m": 2.0, "outer_atoms_move_out_from_slab_middle_A": {"Zn": 0.0}}, "structure": {"cell": {"a": 8.656, "c": 5.095}, "sites": [["Sc", "2a", 0, 0, 0], ["Zn", "8f", 0.25, 0.25, 0.25], ["Zn", "8i", 0.3519, 0, 0], ["Zn", "8j", 0.2858, 0.5, 0]], "relaxed_in": "r²SCAN", "starting_structure": "a measured one from the Crystallography Open Database", "slab": {"atoms": 52, "thickness_A": 12.2, "surface_cell": {"a": 5.09, "b": 12.24, "gamma": 90.0}}}, "ground_state": {"method": "r²SCAN", "program": "dft", "energy_above_hull_meV_per_atom": 0, "magnetic_order": "none"}, "notes_on_the_results": {"notes": ["Another cut of this face gives 1.29 J/m², as the mean of its two sides."]}, "run_times": {"this_property": ["The learned potential PET-OMat, first guess at the structure, which DFT may not use (13 atoms): 10 s on 4 vCPUs (AMD EPYC).", "The learned potential PET-OMat, screening and relaxations of candidate slabs, 3 runs (at most 112 atoms): from 96 s (1 face) to 7.6 min (12 faces) on 16 vCPUs, summing to 12 min.", "r²SCAN relaxation in a fixed cell, 6 runs (cell with vacuum): from 31 s (52 atoms, 24 k-points, 5 steps) to 2.3 min (78 atoms, 24 k-points, 5 steps) on 16 vCPUs (AMD EPYC), summing to 7.5 min.", "r²SCAN single point, 12 runs: from 8 s (13 atoms, 11×11×11 k-mesh) to 6.8 min (78 atoms, 44 k-points, cell with vacuum) on 16 vCPUs, summing to 18 min.", "Together these used 10 vCPU-hours.", "These runs were for 6 cuts of its faces together."]}}